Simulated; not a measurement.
{"material": "amorphous Al₀.₅B₀.₅O₀.₃₃N₀.₇₈ on 4H-SiC", "family": "amorphous insulators on GaN and silicon carbide", "design": {"channel": "4H-SiC", "host": "B", "guest": "Al", "share": 0.5, "nitrogen": 0.7}, "what": "one periodic stack of amorphous Al₀.₅B₀.₅O₀.₃₃N₀.₇₈ and 4H-SiC(0001), with two interfaces", "formula": "Al32B32C120H24N56O24Si120", "method": "Quenched from the melt with the learned potential PET-MAD, and partly relaxed in r²SCAN with the channel's inner planes held. The barriers use this stack's line-up, HSE06 edges for the channel, and dielectric-dependent PBE0 edges for the vibrating glass. The channel is two mirrored halves, whose backs are capped with hydrogen and face each other across a gap.", "check_against_measurements": {"summary": "Barriers for holes were compared with 18 photoemission values from three groups, mostly of simple oxides on GaN. A change of insulator within one group's values was 0.63 eV off, against 1.03 eV for predicting no change, but among the metal oxides alone it was hardly better than predicting no change. Barriers for electrons failed the same check (1.6 eV off, no better than no change), and oxynitrides, the interface's own dipole and the other properties are unchecked.", "properties": {"barrier for holes": {"bar": "missed, with an error in a change of 0.63 eV, where 0.5 was allowed and predicting no change gives 1.03", "least_change_taken_as_resolved": "0.65 eV"}}, "failed": {"barrier for electrons": "an error in a change of 1.63 eV, against a bar of 0.50 and 1.60 for predicting no change"}}, "known_limit": "Against 12 measured cases on GaN and SiC, ten of this method's conduction edges were within about 0.8 eV, as often high as low. MgO's was about 3 eV too low, and that of an oxide of Al and Ti 1.5 eV too high. So a change in the barrier for electrons between insulators was no better than predicting none.", "caveats": ["By our own rule, a cell is partly crystallised if its cations' strongest Bragg peak is over half a perfect crystal's. Glassy ones have 0.15 to 0.4 of it, and some lie between.", "The hybrid's gaps of these glasses can miss those of real films by about 2 eV either way. Silica's is 9.9 eV against a measured 8.9 (Afanas'ev and Stesmans, 2000), and MgO's barriers on GaN are 2.3 eV for holes and 0.1 for electrons, against a measured 1.2 and 2.8 (Supardan and colleagues, 2019)."], "quench_ps": 13.8, "partly_crystallised": false, "strongest_bragg_peak_of_the_cations": 0.163, "barriers_ev": {"electrons": 0.807, "holes": 1.328}, "r2scan_gap_at_one_k_point_ev": 1.133, "largest_force_left_ev_angstrom": 0.11, "structure_from_learned_potential": {"lattice_angstrom": [[9.228, 5.328, 0.0], [-9.228, 5.328, 0.0], [0.0, 0.0, 45.762]], "sites_fractional": [["Si", 0.0, 0.5096, 0.5985], ["Si", 0.1675, 0.834, 0.5989], ["Si", 0.0027, 0.9968, 0.6011], ["Si", 0.1554, 0.3301, 0.6011], ["Si", 0.3261, 0.6664, 0.5985], ["Si", 0.332, 0.1781, 0.5988], ["Si", 0.4992, 0.5091, 0.5987], ["Si", 0.6613, 0.8415, 0.5994], ["Si", 0.4922, 0.0051, 0.6004], ["Si", 0.664, 0.3387, 0.6002], ["Si", 0.8262, 0.6727, 0.5971], ["Si", 0.8361, 0.1768, 0.5994], ["C", 0.1649, 0.6696, 0.5833], ["C", 0.3299, 0.0076, 0.5861], ["C", 0.1624, 0.1676, 0.586], ["C", 0.327, 0.4977, 0.5862], ["C", 0.4939, 0.8379, 0.5857], ["C", 0.4997, 0.3406, 0.5853], ["C", 0.661, 0.6745, 0.5839], ["C", 0.8352, 0.0049, 0.5873], ["C", 0.6636, 0.1684, 0.5864], ["C", 0.8293, 0.5037, 0.5854], ["C", 0.9995, 0.833, 0.5849], ["C", 0.9982, 0.3397, 0.5851], ["Si", 0.1661, 0.6669, 0.5432], ["Si", 0.3328, 0.0013, 0.5442], ["Si", 0.1656, 0.1665, 0.5444], ["Si", 0.3318, 0.4989, 0.5445], ["Si", 0.4989, 0.8344, 0.5442], ["Si", 0.5002, 0.3348, 0.5441], ["Si", 0.6653, 0.6682, 0.5434], ["Si", 0.834, 0.0008, 0.5448], ["Si", 0.666, 0.1665, 0.5445], ["Si", 0.8326, 0.5003, 0.5441], ["Si", 0.0003, 0.8333, 0.5439], ["Si", 0.0, 0.3344, 0.544], ["C", 0.1667, 0.5, 0.5302], ["C", 0.3333, 0.8333, 0.5302], ["C", 0.1667, 1.0, 0.5302], ["C", 0.3333, 0.3333, 0.5302], ["C", 0.5, 0.6667, 0.5302], ["C", 0.5, 0.1667, 0.5302], ["C", 0.6667, 0.5, 0.5302], ["C", 0.8333, 0.8333, 0.5302], ["C", 0.6667, 1.0, 0.5302], ["C", 0.8333, 0.3333, 0.5302], ["C", 0.0, 0.6667, 0.5302], ["C", 0.0, 0.1667, 0.5302], ["Si", 0.1667, 0.5, 0.4888], ["Si", 0.3333, 0.8333, 0.4888], ["Si", 0.1667, 1.0, 0.4888], ["Si", 0.3333, 0.3333, 0.4888], ["Si", 0.5, 0.6667, 0.4888], ["Si", 0.5, 0.1667, 0.4888], ["Si", 0.6667, 0.5, 0.4888], ["Si", 0.8333, 0.8333, 0.4888], ["Si", 0.6667, 1.0, 0.4888], ["Si", 0.8333, 0.3333, 0.4888], ["Si", 0.0, 0.6667, 0.4888], ["Si", 0.0, 0.1667, 0.4888], ["C", 0.1667, 0.6667, 0.475], ["C", 0.3333, 0.0, 0.475], ["C", 0.1667, 0.1667, 0.475], ["C", 0.3333, 0.5, 0.475], ["C", 0.5, 0.8333, 0.475], ["C", 0.5, 0.3333, 0.475], ["C", 0.6667, 0.6667, 0.475], ["C", 0.8333, 0.0, 0.475], ["C", 0.6667, 0.1667, 0.475], ["C", 0.8333, 0.5, 0.475], ["C", 0.0, 0.8333, 0.475], ["C", 0.0, 0.3333, 0.475], ["Si", 0.1667, 0.6667, 0.4338], ["Si", 0.3333, 0.0, 0.4338], ["Si", 0.1667, 0.1667, 0.4338], ["Si", 0.3333, 0.5, 0.4338], ["Si", 0.5, 0.8333, 0.4338], ["Si", 0.5, 0.3333, 0.4338], ["Si", 0.6667, 0.6667, 0.4338], ["Si", 0.8333, 0.0, 0.4338], ["Si", 0.6667, 0.1667, 0.4338], ["Si", 0.8333, 0.5, 0.4338], ["Si", 0.0, 0.8333, 0.4338], ["Si", 0.0, 0.3333, 0.4338], ["C", 1.0, 0.5, 0.4201], ["C", 0.1667, 0.8333, 0.4201], ["C", 0.0, 0.0, 0.4201], ["C", 0.1667, 0.3333, 0.4201], ["C", 0.3333, 0.6667, 0.4201], ["C", 0.3333, 0.1667, 0.4201], ["C", 0.5, 0.5, 0.4201], ["C", 0.6667, 0.8333, 0.4201], ["C", 0.5, 1.0, 0.4201], ["C", 0.6667, 0.3333, 0.4201], ["C", 0.8333, 0.6667, 0.4201], ["C", 0.8333, 0.1667, 0.4201], ["Si", 1.0, 0.5, 0.3788], ["Si", 0.1667, 0.8333, 0.3788], ["Si", 0.0, 0.0, 0.3788], ["Si", 0.1667, 0.3333, 0.3788], ["Si", 0.3333, 0.6667, 0.3788], ["Si", 0.3333, 0.1667, 0.3788], ["Si", 0.5, 0.5, 0.3788], ["Si", 0.6667, 0.8333, 0.3788], ["Si", 0.5, 1.0, 0.3788], ["Si", 0.6667, 0.3333, 0.3788], ["Si", 0.8333, 0.6667, 0.3788], ["Si", 0.8333, 0.1667, 0.3788], ["C", 0.1667, 0.6667, 0.365], ["C", 0.3333, 0.0, 0.365], ["C", 0.1667, 0.1667, 0.365], ["C", 0.3333, 0.5, 0.365], ["C", 0.5, 0.8333, 0.365], ["C", 0.5, 0.3333, 0.365], ["C", 0.6667, 0.6667, 0.365], ["C", 0.8333, 0.0, 0.365], ["C", 0.6667, 0.1667, 0.365], ["C", 0.8333, 0.5, 0.365], ["C", 0.0, 0.8333, 0.365], ["C", 0.0, 0.3333, 0.365], ["H", 0.1667, 0.6667, 0.3416], ["H", 0.3333, 0.0, 0.3416], ["H", 0.1667, 0.1667, 0.3416], ["H", 0.3333, 0.5, 0.3416], ["H", 0.5, 0.8333, 0.3416], ["H", 0.5, 0.3333, 0.3416], ["H", 0.6667, 0.6667, 0.3416], ["H", 0.8333, 0.0, 0.3416], ["H", 0.6667, 0.1667, 0.3416], ["H", 0.8333, 0.5, 0.3416], ["H", 0.0, 0.8333, 0.3416], ["H", 0.0, 0.3333, 0.3416], ["Si", 0.9936, 0.4999, 0.9995], ["Si", 0.1664, 0.8346, 0.9985], ["Si", 0.0008, 0.9975, 0.9977], ["Si", 0.1722, 0.3361, 0.0002], ["Si", 0.3293, 0.6698, 0.9987], ["Si", 0.3366, 0.1678, 0.9985], ["Si", 0.5027, 0.5098, 0.9995], ["Si", 0.6604, 0.8338, 0.0019], ["Si", 0.5022, 0.0052, 0.0013], ["Si", 0.6716, 0.3432, 0.0002], ["Si", 0.8343, 0.6774, 0.9994], ["Si", 0.8345, 0.1684, 0.0078], ["C", 0.1628, 0.6651, 0.0129], ["C", 0.3345, 0.0031, 0.014], ["C", 0.1672, 0.167, 0.0122], ["C", 0.3338, 0.5047, 0.0137], ["C", 0.4946, 0.835, 0.0145], ["C", 0.5011, 0.3379, 0.0127], ["C", 0.6661, 0.6706, 0.015], ["C", 0.8339, 0.0008, 0.0133], ["C", 0.6702, 0.1738, 0.0146], ["C", 0.8342, 0.5074, 0.0138], ["C", 0.002, 0.8363, 0.0141], ["C", 0.0031, 0.3357, 0.0136], ["Si", 0.166, 0.6668, 0.0544], ["Si", 0.3328, 0.0003, 0.0548], ["Si", 0.1672, 0.166, 0.0543], ["Si", 0.334, 0.5013, 0.0549], ["Si", 0.4976, 0.8324, 0.0553], ["Si", 0.5, 0.3343, 0.0544], ["Si", 0.6662, 0.6665, 0.0553], ["Si", 0.834, 0.9992, 0.0556], ["Si", 0.6666, 0.168, 0.0562], ["Si", 0.8338, 0.5025, 0.0549], ["Si", 0.0007, 0.8338, 0.0547], ["Si", 0.0015, 0.3346, 0.0558], ["C", 0.1667, 0.5, 0.0687], ["C", 0.3333, 0.8333, 0.0687], ["C", 0.1667, 1.0, 0.0687], ["C", 0.3333, 0.3333, 0.0687], ["C", 0.5, 0.6667, 0.0687], ["C", 0.5, 0.1667, 0.0687], ["C", 0.6667, 0.5, 0.0687], ["C", 0.8333, 0.8333, 0.0687], ["C", 0.6667, 1.0, 0.0687], ["C", 0.8333, 0.3333, 0.0687], ["C", 0.0, 0.6667, 0.0687], ["C", 0.0, 0.1667, 0.0687], ["Si", 0.1667, 0.5, 0.11], ["Si", 0.3333, 0.8333, 0.11], ["Si", 0.1667, 1.0, 0.11], ["Si", 0.3333, 0.3333, 0.11], ["Si", 0.5, 0.6667, 0.11], ["Si", 0.5, 0.1667, 0.11], ["Si", 0.6667, 0.5, 0.11], ["Si", 0.8333, 0.8333, 0.11], ["Si", 0.6667, 1.0, 0.11], ["Si", 0.8333, 0.3333, 0.11], ["Si", 0.0, 0.6667, 0.11], ["Si", 0.0, 0.1667, 0.11], ["C", 0.1667, 0.6667, 0.1238], ["C", 0.3333, 0.0, 0.1238], ["C", 0.1667, 0.1667, 0.1238], ["C", 0.3333, 0.5, 0.1238], ["C", 0.5, 0.8333, 0.1238], ["C", 0.5, 0.3333, 0.1238], ["C", 0.6667, 0.6667, 0.1238], ["C", 0.8333, 0.0, 0.1238], ["C", 0.6667, 0.1667, 0.1238], ["C", 0.8333, 0.5, 0.1238], ["C", 0.0, 0.8333, 0.1238], ["C", 0.0, 0.3333, 0.1238], ["Si", 0.1667, 0.6667, 0.1651], ["Si", 0.3333, 0.0, 0.1651], ["Si", 0.1667, 0.1667, 0.1651], ["Si", 0.3333, 0.5, 0.1651], ["Si", 0.5, 0.8333, 0.1651], ["Si", 0.5, 0.3333, 0.1651], ["Si", 0.6667, 0.6667, 0.1651], ["Si", 0.8333, 0.0, 0.1651], ["Si", 0.6667, 0.1667, 0.1651], ["Si", 0.8333, 0.5, 0.1651], ["Si", 0.0, 0.8333, 0.1651], ["Si", 0.0, 0.3333, 0.1651], ["C", 1.0, 0.5, 0.1787], ["C", 0.1667, 0.8333, 0.1787], ["C", 0.0, 0.0, 0.1787], ["C", 0.1667, 0.3333, 0.1787], ["C", 0.3333, 0.6667, 0.1787], ["C", 0.3333, 0.1667, 0.1787], ["C", 0.5, 0.5, 0.1787], ["C", 0.6667, 0.8333, 0.1787], ["C", 0.5, 1.0, 0.1787], ["C", 0.6667, 0.3333, 0.1787], ["C", 0.8333, 0.6667, 0.1787], ["C", 0.8333, 0.1667, 0.1787], ["Si", 1.0, 0.5, 0.2201], ["Si", 0.1667, 0.8333, 0.2201], ["Si", 0.0, 0.0, 0.2201], ["Si", 0.1667, 0.3333, 0.2201], ["Si", 0.3333, 0.6667, 0.2201], ["Si", 0.3333, 0.1667, 0.2201], ["Si", 0.5, 0.5, 0.2201], ["Si", 0.6667, 0.8333, 0.2201], ["Si", 0.5, 1.0, 0.2201], ["Si", 0.6667, 0.3333, 0.2201], ["Si", 0.8333, 0.6667, 0.2201], ["Si", 0.8333, 0.1667, 0.2201], ["C", 0.1667, 0.6667, 0.2339], ["C", 0.3333, 0.0, 0.2339], ["C", 0.1667, 0.1667, 0.2339], ["C", 0.3333, 0.5, 0.2339], ["C", 0.5, 0.8333, 0.2339], ["C", 0.5, 0.3333, 0.2339], ["C", 0.6667, 0.6667, 0.2339], ["C", 0.8333, 0.0, 0.2339], ["C", 0.6667, 0.1667, 0.2339], ["C", 0.8333, 0.5, 0.2339], ["C", 0.0, 0.8333, 0.2339], ["C", 0.0, 0.3333, 0.2339], ["H", 0.1667, 0.6667, 0.2572], ["H", 0.3333, 0.0, 0.2572], ["H", 0.1667, 0.1667, 0.2572], ["H", 0.3333, 0.5, 0.2572], ["H", 0.5, 0.8333, 0.2572], ["H", 0.5, 0.3333, 0.2572], ["H", 0.6667, 0.6667, 0.2572], ["H", 0.8333, 0.0, 0.2572], ["H", 0.6667, 0.1667, 0.2572], ["H", 0.8333, 0.5, 0.2572], ["H", 0.0, 0.8333, 0.2572], ["H", 0.0, 0.3333, 0.2572], ["O", 0.6652, 0.1567, 0.8467], ["O", 0.6382, 0.9272, 0.8262], ["N", 0.192, 0.1755, 0.6892], ["Al", 0.3848, 0.8796, 0.7784], ["Al", 0.4958, 0.2087, 0.6565], ["N", 0.6186, 0.2224, 0.9038], ["B", 0.1348, 0.4555, 0.7278], ["O", 0.0848, 0.4422, 0.7842], ["N", 0.482, 0.0162, 0.6407], ["B", 0.0767, 0.7668, 0.7602], ["B", 0.1673, 0.6624, 0.639], ["O", 0.7744, 0.627, 0.7202], ["O", 0.777, 0.3298, 0.7825], ["N", 0.9735, 0.2039, 0.6849], ["N", 0.9019, 0.3866, 0.8756], ["N", 0.1347, 0.7705, 0.7308], ["N", 0.4071, 0.1846, 0.8686], ["Al", 0.3034, 0.9544, 0.7206], ["Al", 0.1385, 0.7984, 0.8806], ["B", 0.895, 0.0348, 0.7954], ["Al", 0.9029, 0.2878, 0.7689], ["B", 0.327, 0.1954, 0.7044], ["N", 0.2541, 0.6014, 0.7357], ["O", 0.243, 0.7406, 0.9024], ["O", 0.2377, 0.3942, 0.834], ["B", 0.4665, 0.1315, 0.8029], ["Al", 0.397, 0.5973, 0.7126], ["N", 0.5292, 0.403, 0.9138], ["B", 0.3527, 0.9073, 0.8379], ["Al", 0.6391, 0.7691, 0.8101], ["B", 0.3356, 0.4998, 0.852], ["B", 0.5967, 0.0008, 0.8429], ["O", 0.5251, 0.0288, 0.9667], ["B", 0.226, 0.3205, 0.7506], ["N", 0.3419, 0.1712, 0.96], ["B", 0.1213, 0.792, 0.8152], ["B", 0.6081, 0.895, 0.696], ["B", 0.5961, 0.5361, 0.8563], ["B", 0.1345, 0.6419, 0.7257], ["B", 0.3229, 0.9273, 0.6527], ["B", 0.4211, 0.4111, 0.8948], ["N", 0.5117, 0.7584, 0.6919], ["B", 0.8592, 0.8352, 0.9498], ["B", 0.838, 0.4382, 0.949], ["B", 0.84, 0.1542, 0.7033], ["Al", 0.5238, 0.1636, 0.9434], ["N", 0.6732, 0.6605, 0.8388], ["Al", 0.6696, 0.5218, 0.9432], ["N", 0.8457, 0.1947, 0.6384], ["O", 0.6449, 0.8344, 0.9674], ["N", 0.3219, 0.6659, 0.9591], ["N", 0.4598, 0.9296, 0.861], ["Al", 0.3074, 0.3332, 0.6596], ["O", 0.9058, 0.9331, 0.8658], ["N", 0.7997, 0.6889, 0.6337], ["Al", 0.8448, 0.3879, 0.652], ["Al", 0.5703, 0.2715, 0.843], ["O", 0.345, 0.2029, 0.6356], ["N", 0.6364, 0.4295, 0.7573], ["O", 0.3081, 0.1214, 0.7296], ["B", 0.8835, 0.3686, 0.713], ["B", 0.9132, 0.058, 0.8784], ["N", 0.4103, 0.9946, 0.8104], ["N", 0.2059, 0.8135, 0.8418], ["N", 0.6662, 0.3409, 0.6376], ["O", 0.4304, 0.9541, 0.7447], ["N", 0.7056, 0.0333, 0.6916], ["N", 0.5451, 0.7958, 0.9103], ["N", 0.1779, 0.8426, 0.9621], ["Al", 0.4531, 0.0621, 0.8878], ["Al", 0.4414, 0.647, 0.6561], ["O", 0.8087, 0.3773, 0.6899], ["O", 0.6422, 0.8579, 0.6356], ["N", 0.2782, 0.314, 0.9074], ["O", 0.1882, 0.354, 0.9638], ["N", 0.8472, 0.2361, 0.7294], ["Al", 0.8376, 0.5151, 0.8844], ["N", 0.1421, 0.9616, 0.9029], ["O", 0.4049, 0.7308, 0.7899], ["Al", 0.3055, 0.8223, 0.9396], ["N", 0.1651, 0.7617, 0.7853], ["O", 0.3951, 0.9969, 0.9223], ["N", 0.9385, 0.7056, 0.8772], ["N", 0.5131, 0.5305, 0.6369], ["N", 0.9237, 0.8143, 0.681], ["B", 0.1007, 0.227, 0.7004], ["N", 0.6877, 0.3569, 0.9623], ["Al", 0.1661, 0.9914, 0.9447], ["N", 0.1448, 0.3203, 0.7276], ["N", 0.5014, 0.5209, 0.9612], ["B", 0.9898, 0.2281, 0.6525], ["Al", 0.1123, 0.9809, 0.6723], ["B", 0.8099, 0.6919, 0.6932], ["Al", 0.9413, 0.8559, 0.8984], ["Al", 0.7542, 0.1944, 0.8835], ["N", 0.4622, 0.2963, 0.6894], ["B", 0.7026, 0.8912, 0.9079], ["N", 0.7966, 0.8385, 0.9212], ["N", 0.6574, 0.4354, 0.8662], ["B", 0.9369, 0.8336, 0.7927], ["N", 0.9903, 0.9739, 0.9608], ["N", 0.2922, 0.3483, 0.776], ["N", 0.4483, 0.4796, 0.8673], ["B", 0.1395, 0.2977, 0.8992], ["Al", 0.763, 0.6381, 0.7581], ["O", 0.4789, 0.5105, 0.7299], ["N", 0.5432, 0.2757, 0.8023], ["N", 0.11, 0.4096, 0.9098], ["B", 0.0116, 0.4084, 0.8916], ["N", 0.1953, 0.8152, 0.6361], ["B", 0.9043, 0.8195, 0.6494], ["Al", 0.1434, 0.3293, 0.8023], ["B", 0.6627, 0.5908, 0.6476], ["N", 0.3012, 0.6556, 0.6358], ["N", 0.7795, 0.0379, 0.8915], ["N", 0.0606, 0.175, 0.8809], ["N", 0.2903, 0.9745, 0.6796], ["Al", 0.5967, 0.4538, 0.7113], ["Al", 0.869, 0.7715, 0.8458], ["Al", 0.5103, 0.6998, 0.9458], ["O", 0.3318, 0.6209, 0.8574], ["N", 0.9753, 0.4697, 0.9619], ["Al", 0.6683, 0.0265, 0.6509], ["O", 0.3313, 0.491, 0.6806], ["O", 0.8271, 0.5034, 0.9235], ["O", 0.6784, 0.5879, 0.678], ["N", 0.9474, 0.7758, 0.7655], ["Al", 0.2223, 0.1395, 0.8833], ["N", 0.0249, 0.4885, 0.721], ["Al", 0.1486, 0.488, 0.9472], ["Al", 0.4046, 0.7581, 0.8832], ["B", 0.6616, 0.3464, 0.7787], ["N", 0.0063, 0.9604, 0.6378], ["Al", 0.3576, 0.3416, 0.9449], ["N", 0.837, 0.8923, 0.7977], ["Al", 0.4883, 0.4668, 0.7673], ["B", 0.5676, 0.3244, 0.892], ["N", 0.8153, 0.6929, 0.9626], ["N", 0.018, 0.5349, 0.6363], ["Al", 0.2257, 0.618, 0.7777], ["N", 0.0054, 0.82, 0.8177], ["N", 0.13, 0.2959, 0.6385], ["O", 0.6165, 0.6463, 0.7791], ["N", 0.9599, 0.1772, 0.7923]]}, "structure_after_r2scan": {"lattice_angstrom": [[9.228, 5.328, 0.0], [-9.228, 5.328, 0.0], [0.0, 0.0, 45.762]], "sites_fractional": [["Si", 0.0009, 0.5067, 0.5982], ["Si", 0.1683, 0.8304, 0.5985], ["Si", 0.0025, 0.9915, 0.6013], ["Si", 0.156, 0.3255, 0.6008], ["Si", 0.3276, 0.663, 0.5985], ["Si", 0.3333, 0.1738, 0.5982], ["Si", 0.5001, 0.5053, 0.5982], ["Si", 0.663, 0.8386, 0.5989], ["Si", 0.4936, 0.0014, 0.6], ["Si", 0.6666, 0.336, 0.5996], ["Si", 0.8263, 0.6688, 0.5967], ["Si", 0.8373, 0.1725, 0.5991], ["C", 0.1662, 0.6667, 0.5831], ["C", 0.3311, 0.0043, 0.5858], ["C", 0.1633, 0.1638, 0.5859], ["C", 0.3277, 0.4947, 0.5861], ["C", 0.4946, 0.8346, 0.5855], ["C", 0.5009, 0.3371, 0.5851], ["C", 0.6617, 0.6716, 0.5836], ["C", 0.8367, 0.0022, 0.5869], ["C", 0.6651, 0.1655, 0.5862], ["C", 0.8307, 0.5013, 0.585], ["C", 0.9999, 0.8294, 0.5847], ["C", 0.9989, 0.3368, 0.5851], ["Si", 0.1662, 0.6663, 0.5431], ["Si", 0.3329, 0.0006, 0.5441], ["Si", 0.1657, 0.1657, 0.5443], ["Si", 0.3318, 0.4984, 0.5444], ["Si", 0.4988, 0.8336, 0.5441], ["Si", 0.5004, 0.3343, 0.5439], ["Si", 0.6653, 0.6677, 0.5433], ["Si", 0.8345, 0.0004, 0.5447], ["Si", 0.6662, 0.1658, 0.5444], ["Si", 0.8329, 0.5, 0.5439], ["Si", 0.0003, 0.8325, 0.5438], ["Si", 0.0002, 0.3339, 0.544], ["C", 0.1667, 0.5, 0.5302], ["C", 0.3333, 0.8333, 0.5302], ["C", 0.1667, 1.0, 0.5302], ["C", 0.3333, 0.3333, 0.5302], ["C", 0.5, 0.6667, 0.5302], ["C", 0.5, 0.1667, 0.5302], ["C", 0.6667, 0.5, 0.5302], ["C", 0.8333, 0.8333, 0.5302], ["C", 0.6667, 1.0, 0.5302], ["C", 0.8333, 0.3333, 0.5302], ["C", 0.0, 0.6667, 0.5302], ["C", 0.0, 0.1667, 0.5302], ["Si", 0.1667, 0.5, 0.4888], ["Si", 0.3333, 0.8333, 0.4888], ["Si", 0.1667, 1.0, 0.4888], ["Si", 0.3333, 0.3333, 0.4888], ["Si", 0.5, 0.6667, 0.4888], ["Si", 0.5, 0.1667, 0.4888], ["Si", 0.6667, 0.5, 0.4888], ["Si", 0.8333, 0.8333, 0.4888], ["Si", 0.6667, 1.0, 0.4888], ["Si", 0.8333, 0.3333, 0.4888], ["Si", 0.0, 0.6667, 0.4888], ["Si", 0.0, 0.1667, 0.4888], ["C", 0.1667, 0.6667, 0.475], ["C", 0.3333, 0.0, 0.475], ["C", 0.1667, 0.1667, 0.475], ["C", 0.3333, 0.5, 0.475], ["C", 0.5, 0.8333, 0.475], ["C", 0.5, 0.3333, 0.475], ["C", 0.6667, 0.6667, 0.475], ["C", 0.8333, 0.0, 0.475], ["C", 0.6667, 0.1667, 0.475], ["C", 0.8333, 0.5, 0.475], ["C", 0.0, 0.8333, 0.475], ["C", 0.0, 0.3333, 0.475], ["Si", 0.1667, 0.6667, 0.4338], ["Si", 0.3333, 0.0, 0.4338], ["Si", 0.1667, 0.1667, 0.4338], ["Si", 0.3333, 0.5, 0.4338], ["Si", 0.5, 0.8333, 0.4338], ["Si", 0.5, 0.3333, 0.4338], ["Si", 0.6667, 0.6667, 0.4338], ["Si", 0.8333, 0.0, 0.4338], ["Si", 0.6667, 0.1667, 0.4338], ["Si", 0.8333, 0.5, 0.4338], ["Si", 0.0, 0.8333, 0.4338], ["Si", 0.0, 0.3333, 0.4338], ["C", 1.0, 0.5, 0.4201], ["C", 0.1667, 0.8333, 0.4201], ["C", 0.0, 0.0, 0.4201], ["C", 0.1667, 0.3333, 0.4201], ["C", 0.3333, 0.6667, 0.4201], ["C", 0.3333, 0.1667, 0.4201], ["C", 0.5, 0.5, 0.4201], ["C", 0.6667, 0.8333, 0.4201], ["C", 0.5, 1.0, 0.4201], ["C", 0.6667, 0.3333, 0.4201], ["C", 0.8333, 0.6667, 0.4201], ["C", 0.8333, 0.1667, 0.4201], ["Si", 1.0, 0.5, 0.3788], ["Si", 0.1667, 0.8333, 0.3788], ["Si", 0.0, 0.0, 0.3788], ["Si", 0.1667, 0.3333, 0.3788], ["Si", 0.3333, 0.6667, 0.3788], ["Si", 0.3333, 0.1667, 0.3788], ["Si", 0.5, 0.5, 0.3788], ["Si", 0.6667, 0.8333, 0.3788], ["Si", 0.5, 1.0, 0.3788], ["Si", 0.6667, 0.3333, 0.3788], ["Si", 0.8333, 0.6667, 0.3788], ["Si", 0.8333, 0.1667, 0.3788], ["C", 0.1667, 0.6667, 0.365], ["C", 0.3333, 0.0, 0.365], ["C", 0.1667, 0.1667, 0.365], ["C", 0.3333, 0.5, 0.365], ["C", 0.5, 0.8333, 0.365], ["C", 0.5, 0.3333, 0.365], ["C", 0.6667, 0.6667, 0.365], ["C", 0.8333, 0.0, 0.365], ["C", 0.6667, 0.1667, 0.365], ["C", 0.8333, 0.5, 0.365], ["C", 0.0, 0.8333, 0.365], ["C", 0.0, 0.3333, 0.365], ["H", 0.1667, 0.6667, 0.3416], ["H", 0.3333, 0.0, 0.3416], ["H", 0.1667, 0.1667, 0.3416], ["H", 0.3333, 0.5, 0.3416], ["H", 0.5, 0.8333, 0.3416], ["H", 0.5, 0.3333, 0.3416], ["H", 0.6667, 0.6667, 0.3416], ["H", 0.8333, 0.0, 0.3416], ["H", 0.6667, 0.1667, 0.3416], ["H", 0.8333, 0.5, 0.3416], ["H", 0.0, 0.8333, 0.3416], ["H", 0.0, 0.3333, 0.3416], ["Si", 0.9957, 0.4956, 0.9992], ["Si", 0.1687, 0.8305, 0.9983], ["Si", 0.0014, 0.9928, 0.9975], ["Si", 0.1738, 0.3317, 0.0003], ["Si", 0.3313, 0.6661, 0.9984], ["Si", 0.3376, 0.1626, 0.9983], ["Si", 0.5039, 0.505, 0.9992], ["Si", 0.6623, 0.8306, 0.0014], ["Si", 0.5045, 0.0021, 0.0013], ["Si", 0.6736, 0.3387, 0.9999], ["Si", 0.8361, 0.6725, 0.9994], ["Si", 0.8355, 0.1651, 0.0075], ["C", 0.1647, 0.6617, 0.0127], ["C", 0.3359, 0.9992, 0.0139], ["C", 0.1685, 0.163, 0.012], ["C", 0.3356, 0.5014, 0.0134], ["C", 0.4968, 0.8321, 0.0141], ["C", 0.5024, 0.3339, 0.0123], ["C", 0.6676, 0.6671, 0.0147], ["C", 0.835, 0.9976, 0.013], ["C", 0.6715, 0.1707, 0.0147], ["C", 0.8359, 0.5033, 0.0137], ["C", 0.0036, 0.8329, 0.014], ["C", 0.0049, 0.3323, 0.0135], ["Si", 0.1661, 0.6662, 0.0543], ["Si", 0.333, 0.9996, 0.0547], ["Si", 0.1672, 0.1652, 0.0542], ["Si", 0.3344, 0.5009, 0.0547], ["Si", 0.4977, 0.8318, 0.0551], ["Si", 0.5004, 0.3337, 0.0543], ["Si", 0.6662, 0.6659, 0.0551], ["Si", 0.8339, 0.9989, 0.0555], ["Si", 0.6669, 0.1676, 0.0561], ["Si", 0.8341, 0.5017, 0.0548], ["Si", 0.001, 0.8332, 0.0546], ["Si", 0.0015, 0.3338, 0.0557], ["C", 0.1667, 0.5, 0.0687], ["C", 0.3333, 0.8333, 0.0687], ["C", 0.1667, 1.0, 0.0687], ["C", 0.3333, 0.3333, 0.0687], ["C", 0.5, 0.6667, 0.0687], ["C", 0.5, 0.1667, 0.0687], ["C", 0.6667, 0.5, 0.0687], ["C", 0.8333, 0.8333, 0.0687], ["C", 0.6667, 1.0, 0.0687], ["C", 0.8333, 0.3333, 0.0687], ["C", 0.0, 0.6667, 0.0687], ["C", 0.0, 0.1667, 0.0687], ["Si", 0.1667, 0.5, 0.11], ["Si", 0.3333, 0.8333, 0.11], ["Si", 0.1667, 1.0, 0.11], ["Si", 0.3333, 0.3333, 0.11], ["Si", 0.5, 0.6667, 0.11], ["Si", 0.5, 0.1667, 0.11], ["Si", 0.6667, 0.5, 0.11], ["Si", 0.8333, 0.8333, 0.11], ["Si", 0.6667, 1.0, 0.11], ["Si", 0.8333, 0.3333, 0.11], ["Si", 0.0, 0.6667, 0.11], ["Si", 0.0, 0.1667, 0.11], ["C", 0.1667, 0.6667, 0.1238], ["C", 0.3333, 0.0, 0.1238], ["C", 0.1667, 0.1667, 0.1238], ["C", 0.3333, 0.5, 0.1238], ["C", 0.5, 0.8333, 0.1238], ["C", 0.5, 0.3333, 0.1238], ["C", 0.6667, 0.6667, 0.1238], ["C", 0.8333, 0.0, 0.1238], ["C", 0.6667, 0.1667, 0.1238], ["C", 0.8333, 0.5, 0.1238], ["C", 0.0, 0.8333, 0.1238], ["C", 0.0, 0.3333, 0.1238], ["Si", 0.1667, 0.6667, 0.1651], ["Si", 0.3333, 0.0, 0.1651], ["Si", 0.1667, 0.1667, 0.1651], ["Si", 0.3333, 0.5, 0.1651], ["Si", 0.5, 0.8333, 0.1651], ["Si", 0.5, 0.3333, 0.1651], ["Si", 0.6667, 0.6667, 0.1651], ["Si", 0.8333, 0.0, 0.1651], ["Si", 0.6667, 0.1667, 0.1651], ["Si", 0.8333, 0.5, 0.1651], ["Si", 0.0, 0.8333, 0.1651], ["Si", 0.0, 0.3333, 0.1651], ["C", 1.0, 0.5, 0.1787], ["C", 0.1667, 0.8333, 0.1787], ["C", 0.0, 0.0, 0.1787], ["C", 0.1667, 0.3333, 0.1787], ["C", 0.3333, 0.6667, 0.1787], ["C", 0.3333, 0.1667, 0.1787], ["C", 0.5, 0.5, 0.1787], ["C", 0.6667, 0.8333, 0.1787], ["C", 0.5, 1.0, 0.1787], ["C", 0.6667, 0.3333, 0.1787], ["C", 0.8333, 0.6667, 0.1787], ["C", 0.8333, 0.1667, 0.1787], ["Si", 1.0, 0.5, 0.2201], ["Si", 0.1667, 0.8333, 0.2201], ["Si", 0.0, 0.0, 0.2201], ["Si", 0.1667, 0.3333, 0.2201], ["Si", 0.3333, 0.6667, 0.2201], ["Si", 0.3333, 0.1667, 0.2201], ["Si", 0.5, 0.5, 0.2201], ["Si", 0.6667, 0.8333, 0.2201], ["Si", 0.5, 1.0, 0.2201], ["Si", 0.6667, 0.3333, 0.2201], ["Si", 0.8333, 0.6667, 0.2201], ["Si", 0.8333, 0.1667, 0.2201], ["C", 0.1667, 0.6667, 0.2339], ["C", 0.3333, 0.0, 0.2339], ["C", 0.1667, 0.1667, 0.2339], ["C", 0.3333, 0.5, 0.2339], ["C", 0.5, 0.8333, 0.2339], ["C", 0.5, 0.3333, 0.2339], ["C", 0.6667, 0.6667, 0.2339], ["C", 0.8333, 0.0, 0.2339], ["C", 0.6667, 0.1667, 0.2339], ["C", 0.8333, 0.5, 0.2339], ["C", 0.0, 0.8333, 0.2339], ["C", 0.0, 0.3333, 0.2339], ["H", 0.1667, 0.6667, 0.2572], ["H", 0.3333, 0.0, 0.2572], ["H", 0.1667, 0.1667, 0.2572], ["H", 0.3333, 0.5, 0.2572], ["H", 0.5, 0.8333, 0.2572], ["H", 0.5, 0.3333, 0.2572], ["H", 0.6667, 0.6667, 0.2572], ["H", 0.8333, 0.0, 0.2572], ["H", 0.6667, 0.1667, 0.2572], ["H", 0.8333, 0.5, 0.2572], ["H", 0.0, 0.8333, 0.2572], ["H", 0.0, 0.3333, 0.2572], ["O", 0.6679, 0.1381, 0.8464], ["O", 0.6461, 0.9099, 0.8253], ["N", 0.1945, 0.1549, 0.6883], ["Al", 0.3916, 0.8564, 0.7778], ["Al", 0.5037, 0.2039, 0.655], ["N", 0.6244, 0.2095, 0.9032], ["B", 0.1396, 0.4295, 0.7281], ["O", 0.0914, 0.4188, 0.7836], ["N", 0.4849, 0.013, 0.6405], ["B", 0.0825, 0.742, 0.7596], ["B", 0.1669, 0.6562, 0.6391], ["O", 0.7835, 0.6009, 0.7191], ["O", 0.7857, 0.3101, 0.7824], ["N", 0.9738, 0.1821, 0.6846], ["N", 0.9096, 0.368, 0.8746], ["N", 0.14, 0.745, 0.7303], ["N", 0.3878, 0.1414, 0.8631], ["Al", 0.3058, 0.934, 0.7206], ["Al", 0.1461, 0.7865, 0.8795], ["B", 0.9012, 0.0116, 0.7953], ["Al", 0.9089, 0.2646, 0.7687], ["B", 0.3295, 0.1726, 0.7036], ["N", 0.2599, 0.5755, 0.7359], ["O", 0.2471, 0.727, 0.9019], ["O", 0.2483, 0.3784, 0.8328], ["B", 0.4725, 0.109, 0.8023], ["Al", 0.4042, 0.5759, 0.7127], ["N", 0.5383, 0.389, 0.9136], ["B", 0.3602, 0.8881, 0.8375], ["Al", 0.6427, 0.7476, 0.8093], ["B", 0.3436, 0.4794, 0.8517], ["B", 0.6028, 0.9818, 0.8425], ["O", 0.5307, 0.0266, 0.9667], ["B", 0.2315, 0.2908, 0.7496], ["N", 0.3426, 0.1617, 0.9596], ["B", 0.1297, 0.7705, 0.8144], ["B", 0.6077, 0.8754, 0.6955], ["B", 0.6053, 0.5192, 0.8561], ["B", 0.1414, 0.6165, 0.7256], ["B", 0.3268, 0.9188, 0.6528], ["B", 0.4289, 0.3909, 0.8941], ["N", 0.5109, 0.7382, 0.6914], ["B", 0.8622, 0.8243, 0.9494], ["B", 0.8429, 0.4308, 0.9485], ["B", 0.8406, 0.1322, 0.7031], ["Al", 0.5237, 0.1537, 0.9426], ["N", 0.6801, 0.6422, 0.8384], ["Al", 0.673, 0.5137, 0.9433], ["N", 0.8471, 0.1889, 0.6384], ["O", 0.6487, 0.8264, 0.9667], ["N", 0.3249, 0.6594, 0.9586], ["N", 0.4668, 0.9103, 0.8606], ["Al", 0.2987, 0.3111, 0.6593], ["O", 0.9129, 0.9186, 0.8648], ["N", 0.7981, 0.6811, 0.6334], ["Al", 0.8487, 0.3782, 0.6519], ["Al", 0.5626, 0.2493, 0.8433], ["O", 0.3484, 0.1959, 0.6351], ["N", 0.6426, 0.4049, 0.7567], ["O", 0.3064, 0.1001, 0.7295], ["B", 0.8884, 0.3473, 0.713], ["B", 0.92, 0.0434, 0.8779], ["N", 0.4188, 0.9718, 0.8095], ["N", 0.2136, 0.7915, 0.8409], ["N", 0.6724, 0.3386, 0.637], ["O", 0.4349, 0.9346, 0.7444], ["N", 0.7043, 0.0146, 0.6911], ["N", 0.5507, 0.7807, 0.9096], ["N", 0.1816, 0.8366, 0.9617], ["Al", 0.455, 0.0487, 0.8862], ["Al", 0.4313, 0.6241, 0.6565], ["O", 0.8137, 0.3565, 0.6898], ["O", 0.6488, 0.858, 0.6346], ["N", 0.2861, 0.3005, 0.9069], ["O", 0.1918, 0.3464, 0.9638], ["N", 0.8499, 0.2137, 0.7294], ["Al", 0.8532, 0.5027, 0.8829], ["N", 0.1426, 0.9447, 0.9027], ["O", 0.4142, 0.7085, 0.7895], ["Al", 0.3053, 0.8122, 0.9388], ["N", 0.1715, 0.7378, 0.7847], ["O", 0.4015, 0.9865, 0.9213], ["N", 0.9466, 0.6918, 0.8755], ["N", 0.5142, 0.5241, 0.6364], ["N", 0.9249, 0.7976, 0.6807], ["B", 0.1011, 0.2036, 0.7], ["N", 0.6918, 0.3516, 0.9617], ["Al", 0.1663, 0.9826, 0.9442], ["N", 0.1472, 0.2941, 0.7274], ["N", 0.5033, 0.5121, 0.9605], ["B", 0.9895, 0.2142, 0.6524], ["Al", 0.1129, 0.9592, 0.6718], ["B", 0.8128, 0.6717, 0.6926], ["Al", 0.9443, 0.837, 0.8973], ["Al", 0.7591, 0.1775, 0.8823], ["N", 0.467, 0.2738, 0.6895], ["B", 0.7074, 0.8755, 0.9071], ["N", 0.8004, 0.8201, 0.9202], ["N", 0.6666, 0.4168, 0.8663], ["B", 0.943, 0.8093, 0.7917], ["N", 0.9904, 0.965, 0.9603], ["N", 0.2983, 0.3247, 0.7751], ["N", 0.4565, 0.4569, 0.8663], ["B", 0.1472, 0.2838, 0.8987], ["Al", 0.7684, 0.612, 0.757], ["O", 0.4883, 0.4906, 0.7294], ["N", 0.5478, 0.2535, 0.8021], ["N", 0.1161, 0.3943, 0.9098], ["B", 0.0175, 0.3893, 0.8912], ["N", 0.1997, 0.8105, 0.6353], ["B", 0.9027, 0.8085, 0.6494], ["Al", 0.151, 0.3062, 0.8016], ["B", 0.6623, 0.5815, 0.6474], ["N", 0.2992, 0.646, 0.636], ["N", 0.7858, 0.0224, 0.8909], ["N", 0.067, 0.1615, 0.8802], ["N", 0.2898, 0.9535, 0.6803], ["Al", 0.6029, 0.4302, 0.711], ["Al", 0.8768, 0.7586, 0.8443], ["Al", 0.513, 0.6907, 0.9457], ["O", 0.3363, 0.5972, 0.8588], ["N", 0.9793, 0.4625, 0.9615], ["Al", 0.6696, 0.019, 0.6507], ["O", 0.3294, 0.4692, 0.6808], ["O", 0.8338, 0.4916, 0.922], ["O", 0.679, 0.5727, 0.6776], ["N", 0.9528, 0.7511, 0.7645], ["Al", 0.2237, 0.1192, 0.8815], ["N", 0.0317, 0.4654, 0.7205], ["Al", 0.1518, 0.479, 0.9468], ["Al", 0.4086, 0.7408, 0.883], ["B", 0.6688, 0.3242, 0.7785], ["N", 0.0054, 0.9504, 0.638], ["Al", 0.3579, 0.3317, 0.9452], ["N", 0.8436, 0.8687, 0.7972], ["Al", 0.4946, 0.4432, 0.7669], ["B", 0.6052, 0.3315, 0.8947], ["N", 0.8196, 0.683, 0.9623], ["N", 0.0178, 0.5313, 0.6361], ["Al", 0.2341, 0.5942, 0.7776], ["N", 0.0139, 0.7996, 0.8166], ["N", 0.129, 0.2855, 0.6381], ["O", 0.6249, 0.6235, 0.7786], ["N", 0.9674, 0.1536, 0.7918]]}, "definitions": "The barrier for holes is the channel's valence edge less the insulator's, and that for electrons is the insulator's conduction edge less the channel's. By our own rule, the glass's valence edge passes over one filled level for every 20 anions, which in oxides usually puts it 0.2 to 0.7 eV under the highest, and with nitrogen can put it further. Its conduction edge passes over up to as many empty levels that are spread over fewer than ten atoms.", "run_times": ["r²SCAN and HSE06 on the channel's crystal (8 atoms): 8 s on 16 vCPUs (Intel Xeon).", "melt, quench and vibrations of the glass with PET-MAD, 6 runs (139 atoms): 1,760 to 4,435 s each on 4 vCPUs (AMD EPYC, Intel Xeon).", "r²SCAN relaxation of the glass in the DFT code, 6 runs (139 atoms): 171 to 433 s each on 16 vCPUs (AMD EPYC, Intel Xeon).", "levels of the glass in the DFT code, once with HSE06 and twice with dielectric-dependent PBE0, 6 runs (139 atoms): 123 to 656 s each on 16 vCPUs (AMD EPYC, Intel Xeon).", "melt and quench of the insulator on the channel with PET-MAD, 10 runs (312 atoms): 1,480 to 2,360 s each on 16 vCPUs (AMD EPYC).", "r²SCAN relaxation of the stack in the DFT code, 10 runs (408 atoms): 202 to 533 s each on 16 vCPUs (AMD EPYC, Intel Xeon)."]}